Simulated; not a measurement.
{"material": "4 layers of WSi₂N₄, stacked as AbBcBbA BcCaCcB CaAbAaC BcCaCcB", "series": ["4 layers of WSi₂N₄: the stacking changes"], "method": "Plane-wave PAW DFT in VASP, with static nuclei and a dipole correction, for a free-standing stack. It's relaxed in r²SCAN+rVV10 at 550 eV and 15×15 k-points, and again in each of rev-vdW-DF2, optB86b-vdW and LDA, on that method's own lattice. The lattice is the lone layer's. HSE06-D3(BJ) gives single points on the r²SCAN+rVV10 structures, at 450 eV and 6×6 k-points. Levels are generalised Kohn–Sham ones, on the mesh and the lines of symmetry, or for HSE06 on its mesh and at the main method's edges and valleys. Spin–orbit coupling is left out unless it's named, and starts with spin were tried in r²SCAN+rVV10. Each layer's type of structure is assumed, and it may never have been made in that form. The stacking is chosen, and keeps its threefold symmetry. It needn't be the lowest. The FFT grids are set by hand, so that compared runs share them, and VASP warns wherever one is under its accurate size.", "definitions": "A stacking's letters are its planes' sites from the bottom, with capitals for the anions and a space between layers. Two layers are parallel if the sites run the same way from the first plane of each to its second. The binding energy is against the layers alone on the same lattice, per area of one interface, and a spacing is between the facing planes of atoms. The potential's step is the electrostatic potential in the vacuum above less that below, and so is positive where the dipole points up. An electron's vacuum level is that much higher below than above. The polarisation is the dipole per area, which is ε₀ times the step. The moved electrons are those that cross the middle of a gap as the layers are put together.", "known_errors": ["Against measurements, r²SCAN+rVV10's mean absolute error, as a share of their mean, is 16% for the steps of BN's and four dichalcogenides' parallel stacks of 2 to 6 layers (chiefly Wang et al., arXiv:2108.07659, and Cao et al., arXiv:2407.20303; 14 values, mostly too low; 18% in changes between like cases, with 13 of 16 the right way; mark met); 0.3% for hexagonal layers' lattice constants, against their bulk crystals' (11 values, mostly too high; 2.2% in changes between like cases, with 53 of 53 the right way; mark met); 1.6% for the distances between layers' middles, against their bulk crystals' (13 values, mostly too high; 3.4% in changes between like cases, with 67 of 67 the right way; mark met). The marks are our own, and were set beforehand.", "r²SCAN+rVV10's steps are 10% off measured ones in bilayers and 20% in thicker stacks, for BN and dichalcogenides. It puts MoS₂'s above those of WS₂, MoSe₂ and WSe₂, where the one study of all four puts it lowest.", "The LDA has no long-range dispersion. Its binding energies in an early sample of bilayers differ from r²SCAN+rVV10's by 34% (144 cases, mostly below, and 50% at worst).", "Band edges and gaps weren't checked against measurements. These methods' gaps, HSE06's included, are usually under a free layer's quasiparticle gap."], "layers": [{"layer": "WSi₂N₄", "structure": "of MoSi₂N₄'s type", "r²SCAN+rVV10": {"own_lattice_constant_A": 2.895, "strain_percent": 0.0, "size_of_its_own_step_V": 0.0}}], "each_layer_against_the_one_below": ["parallel", "parallel", "parallel"], "lattice_constant_A": {"r²SCAN+rVV10": 2.895, "rev-vdW-DF2": 2.909, "optB86b-vdW": 2.908, "LDA": 2.885}, "binding_energy_meV_per_A2": {"r²SCAN+rVV10": 27.65, "LDA": 9.83}, "spacings_from_the_bottom_A": {"r²SCAN+rVV10": [2.996, 2.992, 2.996], "rev-vdW-DF2": [2.997, 2.997, 2.996], "optB86b-vdW": [2.988, 2.989, 2.988], "LDA": [3.0, 2.998, 3.0]}, "potential's_step_mV": {"r²SCAN+rVV10": 134.3, "rev-vdW-DF2": 139.6, "optB86b-vdW": 141.2, "LDA": 140.9, "HSE06-D3(BJ)": 129.9}, "methods_agree_on_its_sign": "yes", "polarisation_pC_per_m": {"r²SCAN+rVV10": 1.189, "rev-vdW-DF2": 1.236, "optB86b-vdW": 1.25, "LDA": 1.248, "HSE06-D3(BJ)": 1.15}, "rise_of_the_mean_potential_at_the_atoms_from_each_layer_to_the_next_mV": {"r²SCAN+rVV10": [135.1, 130.9, -131.7], "rev-vdW-DF2": [140.5, 136.3, -137.2], "rev-vdW-DF2 with spin–orbit coupling": [140.5, 136.4, -137.2], "optB86b-vdW": [142.2, 137.9, -138.9], "LDA": [140.7, 137.0, -136.9], "HSE06": [130.9, 126.7, -127.7]}, "electrons_moved_up_across_each_gap_1e12_per_cm2": {"r²SCAN+rVV10": [-2.67, -2.7, 2.68]}, "gap_eV": {"r²SCAN+rVV10": 1.98, "rev-vdW-DF2": 1.789, "rev-vdW-DF2 with spin–orbit coupling": 1.761, "optB86b-vdW": 1.789, "LDA": 1.774, "HSE06": 2.465}, "valence_and_conduction_edges_against_the_vacuum_above_eV": {"r²SCAN+rVV10": [-5.074, -3.094], "rev-vdW-DF2": [-5.205, -3.416], "rev-vdW-DF2 with spin–orbit coupling": [-5.22, -3.459], "optB86b-vdW": [-5.164, -3.375], "LDA": [-5.192, -3.418], "HSE06": [-5.42, -2.955]}, "their_places": {"r²SCAN+rVV10": ["Γ, with 90%, 10%, 0% and 0% on the layers from the bottom", "K, with 0%, 0%, 100% and 0% on the layers from the bottom"], "rev-vdW-DF2 with spin–orbit coupling": ["Γ, with 90%, 10%, 0% and 0% on the layers from the bottom", "K, with 0%, 0%, 100% and 0% on the layers from the bottom"], "HSE06": ["Γ, with 90%, 10%, 0% and 0% on the layers from the bottom", "K, with 0%, 0%, 100% and 0% on the layers from the bottom"]}, "r²SCAN+rVV10_structure": {"cell_A": [[2.5073, -1.4476, 0.0], [2.5073, 1.4476, 0.0], [0.0, 0.0, 52.0]], "fractional_positions": {"N": "0.0000 0.0000 0.1460; 0.3333 0.3333 0.1888; 0.3333 0.3333 0.2371; 0.0000 0.0000 0.2798; 0.3333 0.3333 0.3374; 0.6667 0.6667 0.3802; 0.6667 0.6667 0.4285; 0.3333 0.3333 0.4712; 0.6667 0.6667 0.5288; 0.0000 0.0000 0.5715; 0.0000 0.0000 0.6198; 0.6667 0.6667 0.6626; 0.3333 0.3333 0.7202; 0.6667 0.6667 0.7629; 0.6667 0.6667 0.8112; 0.3333 0.3333 0.8540", "Si": "0.3333 0.3333 0.1554; 0.3333 0.3333 0.2704; 0.6667 0.6667 0.3469; 0.6667 0.6667 0.4618; 0.0000 0.0000 0.5382; 0.0000 0.0000 0.6531; 0.6667 0.6667 0.7296; 0.6667 0.6667 0.8446", "W": "0.6667 0.6667 0.2129; 0.0000 0.0000 0.4043; 0.3333 0.3333 0.5957; 0.0000 0.0000 0.7871"}}, "run_times": ["r²SCAN+rVV10 relaxation in VASP, 3 runs (7 atoms): 164 to 227 s each on 16 vCPUs (AMD EPYC).", "r²SCAN+rVV10 relaxation in VASP, 2 runs (28 atoms): 1,690 to 1,883 s each on 32 vCPUs (AMD EPYC).", "r²SCAN+rVV10 single point and bands in VASP (28 atoms): 894 s on 32 vCPUs (AMD EPYC).", "rev-vdW-DF2 relaxation in VASP (7 atoms): 322 s on 8 vCPUs (AMD EPYC).", "rev-vdW-DF2 relaxation in VASP (28 atoms): 1,632 s on 32 vCPUs (AMD EPYC).", "rev-vdW-DF2 relaxation in VASP (7 atoms): 99 s on 16 vCPUs (AMD EPYC).", "rev-vdW-DF2 single point and bands in VASP (28 atoms): 896 s on 32 vCPUs (AMD EPYC).", "rev-vdW-DF2 single point and bands with spin–orbit coupling in VASP (28 atoms): 3,087 s on 32 vCPUs (AMD EPYC).", "optB86b-vdW relaxation in VASP (7 atoms): 283 s on 8 vCPUs (AMD EPYC).", "optB86b-vdW relaxation in VASP (28 atoms): 1,691 s on 32 vCPUs (AMD EPYC).", "optB86b-vdW relaxation in VASP (7 atoms): 72 s on 16 vCPUs (AMD EPYC).", "optB86b-vdW single point and bands in VASP (28 atoms): 719 s on 32 vCPUs (AMD EPYC).", "LDA relaxation in VASP (7 atoms): 152 s on 8 vCPUs (AMD EPYC).", "LDA relaxation in VASP (28 atoms): 1,328 s on 32 vCPUs (AMD EPYC).", "LDA relaxation in VASP (7 atoms): 54 s on 16 vCPUs (AMD EPYC).", "LDA single point and bands in VASP (28 atoms): 793 s on 32 vCPUs (AMD EPYC).", "r²SCAN+rVV10 single points with spin in VASP (28 atoms): 2,042 s on 32 vCPUs (AMD EPYC).", "r²SCAN+rVV10 single points of the layers, together and alone, in VASP (28 atoms): 856 s on 32 vCPUs (AMD EPYC).", "HSE06-D3(BJ) single point in VASP (28 atoms): 2,162 s on 32 vCPUs (AMD EPYC)."]}